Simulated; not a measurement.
{"step": "CHC(C)C* → CHCC* + C*", "face": "Ru(10-15)", "about": "Part of a network of reactions for the thermal atomic layer deposition of Ru on itself. The slab was cut from the crystal at rev-vdW-DF2's lattice (a = 2.711, c = 4.276 Å), and is 7.2 Å thick, with its lowest 50% of atoms held. It has narrow (0001) terraces, between steps of both close-packed sorts. In rev-vdW-DF2's tests of this slab with Cl, CO and an adatom, a finer k-mesh than the energies' moved an energy of adsorption by up to 0.01 eV (0.6%), a wider cell (where the site was the same) by 0.01 eV (0.6%), and more held layers by 0.13 eV (7.0%), where the percentages are of those energies' mean size.", "method": "Plane-wave PAW DFT in our DFT code. rev-vdW-DF2 made the structures and vibrations, from starts that learned potentials proposed, and r²SCAN+rVV10, optB88-vdW and RPBE are single points on those structures. optB88-vdW is close kin to rev-vdW-DF2, so their agreement shows little, and RPBE has no dispersion, so it binds large fragments too weakly. A star marks what is adsorbed. Each fragment is alone in its cell on a clean face, where a film that grows is crowded and rough. Energies are electronic, with no zero-point energy unless they say so. The slab is Ru80, with its lowest 40 atoms held, in a cell of 1.35 nm² by 22.5 Å, with a dipole correction. Its k-mesh is 2×2 shifted for structures and 3×3 for energies, which are extrapolated from a Gaussian smearing of 0.2 eV. Each energy had a search for lower electronic states. rev-vdW-DF2's also tested for a magnet, and the other methods have spin only where it found one. Wavenumbers are with the slab held still, so by the reduced mass the stretch of a bond to one of its atoms is too low, by up to about half where that atom is much the lighter. Reactants and products are each at their lowest found, and apart, from runs that aren't among those timed here. Atoms count as bonded within 1.22 times the sum of their covalent radii plus 0.1 Å, and hollows of different stacking aren't told apart.", "search": "The learned potential PET-MAD began 18 scans and 40 guesses with the bonds half made, and refined the lowest, which it also tried at 24 other places. Another learned potential climbed from 32 copies of the lowest tops. DFT tried 4 of the lowest paths, and a lower one may exist. Moves between sites and conformers are taken to be faster than the step. One calculator jumped between all these structures, which is the likely cause of any warning on its trajectory's energy.", "known_errors": ["Against 15 barriers of small molecules on Ru, Rh, Ir and NiAl, derived from measurements (three are those of functionals that match molecular beams, one of them RPBE), the mean absolute error was 0.41 eV (46% of the mean size) in rev-vdW-DF2, 0.50 (55%) in r²SCAN+rVV10, 0.35 (39%) in optB88-vdW and 0.16 (18%) in RPBE. On average rev-vdW-DF2 put the 7 from the gas 0.56 eV (77%) too low, the 5 splittings on the surface 0.29 eV (31%) too low and the 3 recombinations 0.28 eV (22%) too high. In rev-vdW-DF2, 29 differences between them of over 0.2 eV (0.87 on average) were 58% off, and 86% had the right sign. So rev-vdW-DF2 missed our pass mark (0.2 eV and 25%, with differences under 50% off and 85% right in sign). RPBE met it. Trends between faces are barely tested. No measured case had a halogen, a precursor or a large ligand, or was on Mo or a silicide.", "A random 162 steps were searched again on PET-MAD alone, about three times as hard and from another seed. In rev-vdW-DF2 its top was over 0.1 eV lower (about 14% of a typical barrier) in 24, and that much higher in 11. Only 10 of the lower ones were converged saddles that lead to the products, and those were at most 0.5 eV lower.", "As a test of the program alone, VASP made r²SCAN+rVV10 single points on the same structures for 1099 steps of smaller fragments without spin. Its barriers differed from our DFT code's by a mean 0.004 eV (0.6% of their mean size), and by at most 0.03."], "outcome": "The top is a saddle that was converged on DFT's forces, with a negative curvature along its mode. DFT relaxations from its two sides gave the structures before and after it. Those could stop at 0.05 eV/Å, so either may be a shelf and no true minimum.", "top_above_the_reactants_eV": {"rev-vdW-DF2": 0.61, "r²SCAN+rVV10": 0.68, "optB88-vdW": 0.69, "RPBE": 0.67, "range": "0.08 eV, 12% of their mean size (0.08 eV without RPBE)"}, "reaction_energy_eV": {"rev-vdW-DF2": -1.18, "r²SCAN+rVV10": -1.29, "optB88-vdW": -1.16, "RPBE": -1.2, "range": "0.13 eV, 11% of their mean size (0.13 eV without RPBE)", "signs": "agree"}, "rates": {"about": "By transition-state theory, at kT/h over the highest in free energy of the top and the two sides, with no tunnelling, diffusion or count of equivalent paths. Where two fragments meet, a constant is per site, and is to be multiplied by both coverages. The adsorbate's atoms vibrate harmonically on a rigid slab, with imaginary modes and those under 50 cm⁻¹ raised to that, which understates the entropy of what is loosely bound.", "°C": [200, 300, 400], "forward": {"rev-vdW-DF2_zero_point_change_to_the_top_eV": -0.07, "rev-vdW-DF2_prefactor_over_the_top_at_300_°C_per_s": "1.3e+13", "log10_rate_constant_per_s": {"rev-vdW-DF2": [7.3, 8.3, 9.1], "r²SCAN+rVV10": [6.5, 7.8, 8.6], "optB88-vdW": [6.4, 7.6, 8.5], "RPBE": [6.6, 7.8, 8.6], "range": [0.9, 0.7, 0.6], "range_without_RPBE": [0.9, 0.7, 0.6]}}, "backward": {"rev-vdW-DF2_zero_point_change_to_the_top_eV": -0.04, "rev-vdW-DF2_prefactor_over_the_top_at_300_°C_per_s": "5.2e+12", "log10_rate_constant_per_s": {"rev-vdW-DF2": [-5.9, -2.6, -0.3], "r²SCAN+rVV10": [-7.8, -4.2, -1.7], "optB88-vdW": [-6.6, -3.2, -0.8], "RPBE": [-6.8, -3.4, -1.0], "range": [1.9, 1.6, 1.4], "range_without_RPBE": [1.9, 1.6, 1.4]}}}, "in_rev-vdW-DF2": {"apart": {"CHC(C)C*": "C to 3 Ru; C to 2 Ru (×2); C to 4 Ru", "C*": "C to 5 Ru", "CHCC*": "C to 3 Ru; C to 2 Ru (×2)"}, "along_the_path": {"before": {"eV_against_the_top_on_the_structures_mesh": -0.38, "parting_C1–C2_Å": 1.5, "bonded": "C to 4 Ru (×2); C to 1 Ru; C to 2 Ru"}, "top": {"eV_against_the_top_on_the_structures_mesh": 0.0, "parting_C1–C2_Å": 1.91, "bonded": "C to 4 Ru (×2); C to 1 Ru; C to 2 Ru"}, "after": {"eV_against_the_top_on_the_structures_mesh": -1.21, "parting_C1–C2_Å": 2.96, "bonded": "C to 5 Ru; C to 2 Ru (×2); C to 4 Ru"}}, "at_the_top": {"bonds_to_the_slab_Å": {"C1–Ru(s)": [2.06, 2.08, 2.11, 2.13], "C2–Ru(s)": [2.12], "C3–Ru(s)": [2.12, 2.17, 2.18, 2.23], "C4–Ru(s)": [2.11, 2.17]}, "own_bonds_Å": {"C1–C2": 1.91, "C2–C3": 1.42, "C2–C4": 1.44, "C4–H5": 1.1}, "bader_charge_e": -1.49, "bader_charges_e": {"C1": -0.62, "C2": -0.16, "C3": -0.48, "C4": -0.29, "H5": 0.06}, "work_function_eV": {"clean": 4.87, "with_it": 4.84}, "d_band_centre_of_the_bonded_atoms_when_clean_eV": -1.45, "largest_move_of_a_slab_atom_Å": 0.13, "wavenumbers_cm-1": "518i 227 272 316 372 403 451 455 473 525 614 872 1019 1275 3019", "structure_Å": "C1 0.00 0.00 0.02; C2 -1.08 1.48 0.57; C3 -0.38 2.65 0.17; C4 -2.41 1.05 0.88; H5 -2.78 1.04 1.91; Ru(s) -0.80 1.24 -1.51; Ru(s) -0.57 -1.45 -1.40; Ru(s) 1.44 1.50 -0.10; Ru(s) 1.69 -1.17 -0.11; Ru(s) -1.13 3.93 -1.43; Ru(s) 1.12 4.13 -0.11; Ru(s) -3.24 2.32 -0.68; Ru(s) -2.95 -0.30 -0.65"}}, "run_times": ["a search for a fragment's poses with the learned potential PET-MAD (85 atoms): 632 s on 16 vCPUs (Intel Xeon).", "a search for a step's saddles with the learned potential PET-MAD (85 atoms): 329 s on 16 vCPUs (AMD EPYC).", "rev-vdW-DF2 search for a saddle and its ends in our DFT code, with the learned potential PET-MAD choosing the steps, 2 runs (85 atoms): 1,165 to 1,348 s each on 16 vCPUs (AMD EPYC, Intel Xeon).", "rev-vdW-DF2 relaxation of a slab in our DFT code (80 atoms): 45 s on 16 vCPUs (AMD EPYC).", "rev-vdW-DF2 single point on a slab in our DFT code, with a search for lower electronic states, 3 runs (80 to 85 atoms): 29 to 407 s each on 16 vCPUs (AMD EPYC).", "r²SCAN+rVV10 single point on a slab in our DFT code, with a search for lower electronic states, 2 runs (80 to 85 atoms): 156 to 200 s each on 16 vCPUs (AMD EPYC).", "optB88-vdW single point on a slab in our DFT code, with a search for lower electronic states, 2 runs (80 to 85 atoms): 54 to 68 s each on 16 vCPUs (AMD EPYC).", "RPBE single point on a slab in our DFT code, with a search for lower electronic states, 2 runs (80 to 85 atoms): 37 to 54 s each on 16 vCPUs (AMD EPYC).", "searches for saddles and their ends with a learned potential, and not DFT (85 atoms): 22 s on one shared H100.", "rev-vdW-DF2 force constants of an adsorbate by finite differences in our DFT code (85 atoms): 1,020 s on 16 vCPUs (Intel Xeon)."]}